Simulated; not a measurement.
{"material": "amorphous SiO₂/largely crystalline HfO₂ with an oxide layer of 50% Li and 50% Ti", "family": "dipole layers between amorphous silica and largely crystalline hafnia", "design": {"dopant": "Li", "codopant": "Ti", "share": 50}, "added_cations_1e14_per_cm2": {"Li": 3.63, "Ti": 3.63}, "method": "Learned potentials made this structure. NEP89 quenched the two films, and PET-MAD relaxed them, and then, with every mass set to 25 u, melted the middle of the stack at 5000 K, held it at 3200 K for 4.5 ps, cooled it to 1400 K in 9 ps and then to 100 K, and relaxed it. r²SCAN at 500 eV (PAW, Γ point, dipole correction) then relaxed it for up to 12 steps, towards 0.12 eV/Å. Atoms tagged 0 stayed where the potentials put them, and those tagged 2 moved as one body. The undoped stacks' and crystalline oxides' values were calculated beforehand in the DFT code, with the same PAW files. A threshold shift is the vacuum step of a blank, which is the same stack with a layer of HfO₂, less this stack's.", "check_against_measurements": "This method missed its check: for six elements, differences between mean shifts were 0.32 V off, where 0.25 was allowed and predicting no change gives 0.44. That supports a large change's direction, and not its size. The other quantities are unchecked. No measured shift was compared for Li. Measured with Ti alone, in other stacks: about +0.25 V for 1 nm of its oxide (Maeng et al., Applied Physics Letters 96, 082905, 2010).", "limits": "There is no silicon channel, gate metal or fixed charge, and the layer was put at the interface by hand. The potentials have no explicit long-range electrostatics. PET-MAD's energies favour large dipoles more than r²SCAN's do, so it probably exaggerates differences between layers. The slab's free faces can set its gap. The melt's height is fixed by an assumed volume for each oxide, which the added thickness mostly repeats.", "note": "This is one small glass. Its step scatters from glass to glass by 0.6 to 1.2 V, depending on the layer, so only the mean of many is a prediction. A state's shares are as the DFT code divides it among the atoms, and another division would give other shares.", "zero_of_the_shifts": "The blank only adds HfO₂ to HfO₂, which should shift nothing, yet its vacuum step lies 0.26 ± 0.05 V from that of the stack with no layer, for an unknown cause. So the zero of these shifts is unsure by about that much, and those from the blank were mostly more negative than the measured ones.", "threshold_shift_of_all_cells_V": {"mean": -0.652, "standard_error": 0.075, "cells": 128, "mean_from_the_stack_with_no_layer": -0.387}, "r2SCAN": {"vacuum_step_hafnia_less_silica_eV": -1.23, "slab_gap_eV": 3.046, "highest_filled_state_shares": {"Si": 0.0, "O": 0.96, "Hf": 0.04, "Ti": 0.0, "Li": 0.0}, "lowest_empty_state_shares": {"Si": 0.0, "O": 0.18, "Hf": 0.02, "Ti": 0.8, "Li": 0.0}, "threshold_shift_V": -0.553, "largest_force_left_eV_per_angstrom": 0.196, "dopants": {"Li": {"effective_coordination_number": 3.79, "oxygen_bond_angstrom": 2.012, "share_of_its_oxygens_on_Si": 0.44, "share_of_its_oxygens_on_Hf": 0.69}, "Ti": {"effective_coordination_number": 4.47, "oxygen_bond_angstrom": 1.869, "share_of_its_oxygens_on_Si": 0.59, "share_of_its_oxygens_on_Hf": 0.41}}, "Si_O_Si_bridges": 40, "oxygens_on_one_Si": 16, "O_O_bonds": 0}, "structure_from_the_learned_potentials": {"cell_angstrom": [10.5, 10.5, 28.0], "elements": "Si Si Si O O Si O Si O O O O O Si O Si O Si O O O Si O O Si O O O O O Si Si Si O Si Si O Si O O O O Si O Si O O O O O Si Si O O O Si Si O O O Si O O Si O O O O O O O O O O Hf O Hf Hf Hf O O Hf O O O O O O Hf Hf O Hf Hf O O Hf Hf O O Hf Hf Hf O O O Hf O Hf O Hf Hf O O O O O Hf O O Hf O O O O O O O O O O Hf O O O O O Hf O O Hf O O O Hf O Ti O Li O O O Li O Ti Li O Li O O Ti O Ti", "tags": "011111111000010101011101111100100011001111100111110000000001000010010111211122221121122112212122121221212111221211121122111121211211222121222221111111111111111111", "positions_angstrom": [[6.223, 4.49, 6.538], [6.439, 4.635, 9.584], [8.349, 2.498, 10.746], [3.018, 3.193, 11.518], [2.523, 7.525, 13.106], [1.21, 5.791, 10.726], [0.886, 4.979, 9.374], [7.982, 1.061, 13.348], [0.122, 9.628, 11.339], [4.187, 0.811, 5.888], [7.568, 8.087, 5.989], [6.368, 3.982, 8.066], [7.666, 4.291, 5.79], [2.964, 8.941, 12.504], [9.73, 7.758, 7.47], [4.366, 2.323, 11.735], [4.166, 2.169, 8.082], [7.468, 7.128, 14.856], [9.373, 4.705, 7.725], [8.373, 2.318, 12.374], [3.978, 1.3, 12.946], [4.948, 0.15, 13.553], [4.89, 8.663, 6.343], [8.273, 1.419, 14.925], [9.763, 1.502, 15.586], [7.152, 6.096, 9.944], [1.397, 5.923, 15.056], [6.824, 9.062, 10.54], [3.679, 10.112, 8.181], [10.27, 10.38, 7.198], [7.282, 10.272, 9.457], [9.988, 9.17, 8.212], [6.169, 7.696, 6.798], [6.127, 0.39, 8.363], [6.373, 7.562, 9.986], [4.242, 5.878, 11.153], [9.416, 6.224, 5.441], [9.2, 7.764, 5.936], [9.642, 3.102, 9.958], [0.8, 4.942, 12.042], [4.524, 9.257, 12.836], [9.003, 10.36, 13.048], [1.102, 8.731, 10.429], [8.571, 9.499, 8.889], [10.389, 3.931, 8.737], [5.028, 7.268, 10.81], [7.884, 1.038, 10.236], [7.196, 3.552, 10.457], [2.018, 10.03, 13.231], [6.34, 6.397, 13.991], [9.216, 4.729, 6.094], [3.746, 9.859, 6.561], [6.428, 7.874, 8.422], [5.076, 3.48, 5.933], [2.205, 9.547, 6.021], [0.645, 10.102, 5.865], [0.906, 2.618, 6.195], [0.977, 9.071, 8.832], [0.717, 1.18, 5.393], [4.941, 4.756, 10.194], [3.995, 2.358, 6.462], [5.842, 6.102, 6.5], [2.51, 2.918, 6.07], [4.596, 0.791, 8.844], [4.649, 1.307, 10.426], [0.59, 2.769, 7.815], [10.373, 3.712, 5.519], [2.635, 8.953, 10.904], [10.183, 8.895, 5.17], [0.48, 7.233, 10.687], [5.484, 3.249, 12.51], [4.251, 5.586, 12.757], [9.751, 4.525, 21.008], [4.463, 0.516, 19.147], [9.793, 1.986, 18.705], [0.387, 0.743, 14.755], [1.002, 0.39, 21.301], [6.251, 8.298, 22.398], [2.747, 3.052, 22.4], [6.251, 9.772, 21.009], [2.974, 2.825, 16.735], [8.004, 9.622, 17.176], [6.25, 1.8, 20.815], [1.028, 3.068, 18.32], [3.702, 7.902, 15.793], [4.499, 1.755, 22.773], [1.0, 1.76, 22.773], [0.939, 0.652, 19.17], [6.094, 1.613, 18.662], [9.75, 3.054, 22.4], [2.752, 9.775, 21.015], [9.966, 6.927, 18.63], [6.247, 3.051, 22.4], [6.218, 5.491, 17.268], [1.001, 7.008, 22.774], [9.754, 8.303, 22.402], [4.382, 9.551, 16.771], [2.751, 1.802, 20.815], [6.213, 0.043, 17.285], [4.5, 0.388, 21.3], [4.498, 5.637, 21.294], [10.115, 6.824, 15.497], [6.254, 7.049, 20.811], [4.537, 5.724, 19.191], [7.996, 1.756, 22.772], [3.286, 6.45, 14.557], [8.472, 3.325, 17.989], [2.714, 1.614, 18.513], [8.001, 7.006, 22.767], [1.0, 5.642, 21.298], [6.329, 6.926, 18.735], [0.996, 4.202, 22.827], [4.267, 3.01, 18.92], [9.564, 0.671, 17.033], [4.405, 4.746, 15.212], [4.499, 4.197, 22.821], [1.349, 4.07, 16.314], [1.209, 8.147, 18.459], [9.756, 1.805, 20.817], [2.751, 8.301, 22.4], [6.093, 2.954, 17.132], [1.892, 3.394, 14.384], [9.723, 8.247, 16.819], [7.993, 0.767, 19.113], [7.999, 4.198, 22.823], [8.113, 5.945, 19.179], [9.753, 9.775, 21.014], [1.076, 5.804, 19.311], [10.145, 3.026, 15.932], [6.25, 4.522, 21.008], [2.803, 7.036, 18.676], [2.769, 6.085, 10.607], [4.502, 7.004, 22.767], [2.749, 7.052, 20.813], [9.761, 7.054, 20.814], [2.742, 0.068, 17.174], [7.999, 5.637, 21.296], [7.77, 8.401, 18.63], [2.747, 4.525, 21.012], [8.0, 0.387, 21.3], [4.503, 9.445, 22.825], [7.999, 9.447, 22.826], [1.003, 9.451, 22.83], [4.49, 4.291, 17.403], [2.736, 5.417, 17.371], [1.579, 3.381, 12.625], [10.386, 5.624, 17.105], [8.984, 8.677, 12.269], [0.618, 1.902, 12.231], [4.586, 0.15, 15.106], [7.01, 8.379, 15.826], [0.994, 9.823, 17.71], [8.838, 7.569, 14.03], [0.39, 0.264, 12.885], [2.903, 1.524, 15.116], [8.263, 5.978, 15.802], [2.141, 4.297, 19.169], [4.594, 8.137, 18.321], [7.015, 3.885, 14.908], [7.516, 4.217, 16.669], [6.479, 0.515, 13.207], [5.69, 4.557, 13.864]]}, "structure_after_r2SCAN": {"cell_angstrom": [10.5, 10.5, 28.0], "elements": "Si Si Si O O Si O Si O O O O O Si O Si O Si O O O Si O O Si O O O O O Si Si Si O Si Si O Si O O O O Si O Si O O O O O Si Si O O O Si Si O O O Si O O Si O O O O O O O O O O Hf O Hf Hf Hf O O Hf O O O O O O Hf Hf O Hf Hf O O Hf Hf O O Hf Hf Hf O O O Hf O Hf O Hf Hf O O O O O Hf O O Hf O O O O O O O O O O Hf O O O O O Hf O O Hf O O O Hf O Ti O Li O O O Li O Ti Li O Li O O Ti O Ti", "tags": "011111111000010101011101111100100011001111100111110000000001000010010111211122221121122112212122121221212111221211121122111121211211222121222221111111111111111111", "positions_angstrom": [[6.223, 4.49, 6.538], [6.477, 4.643, 9.57], [8.381, 2.494, 10.72], [3.076, 3.085, 11.541], [2.774, 7.544, 13.257], [1.225, 5.713, 10.708], [0.941, 4.944, 9.33], [8.085, 1.002, 13.271], [0.15, 9.507, 11.301], [4.187, 0.811, 5.888], [7.568, 8.087, 5.989], [6.368, 3.982, 8.066], [7.666, 4.291, 5.79], [3.083, 8.877, 12.426], [9.73, 7.758, 7.47], [4.406, 2.191, 11.764], [4.166, 2.169, 8.082], [7.646, 6.84, 14.822], [9.373, 4.705, 7.725], [8.476, 2.283, 12.337], [4.125, 1.246, 13.081], [5.11, -0.004, 13.482], [4.89, 8.663, 6.343], [8.375, 1.318, 14.852], [9.871, 1.33, 15.47], [7.173, 6.108, 9.946], [1.613, 5.655, 14.816], [6.815, 9.066, 10.527], [3.679, 10.112, 8.181], [10.27, 10.38, 7.198], [7.278, 10.269, 9.45], [9.988, 9.17, 8.212], [6.169, 7.696, 6.798], [6.127, 0.39, 8.363], [6.378, 7.566, 9.982], [4.284, 5.83, 11.122], [9.416, 6.224, 5.441], [9.2, 7.764, 5.936], [9.676, 3.097, 9.949], [0.772, 4.849, 11.996], [4.65, 9.264, 12.539], [9.103, 10.296, 12.982], [1.127, 8.624, 10.388], [8.571, 9.499, 8.889], [10.389, 3.931, 8.737], [5.024, 7.237, 10.772], [7.875, 1.052, 10.206], [7.273, 3.596, 10.446], [2.142, 10.013, 13.09], [6.463, 6.258, 13.915], [9.216, 4.729, 6.094], [3.746, 9.859, 6.561], [6.428, 7.874, 8.422], [5.076, 3.48, 5.933], [2.205, 9.547, 6.021], [0.645, 10.102, 5.865], [0.906, 2.618, 6.195], [0.977, 9.071, 8.832], [0.717, 1.18, 5.393], [4.966, 4.735, 10.139], [3.995, 2.358, 6.462], [5.842, 6.102, 6.5], [2.51, 2.918, 6.07], [4.596, 0.791, 8.844], [4.614, 1.191, 10.446], [0.59, 2.769, 7.815], [10.373, 3.712, 5.519], [2.658, 8.768, 10.856], [10.183, 8.895, 5.17], [0.485, 7.143, 10.652], [5.588, 3.134, 12.343], [4.353, 5.493, 12.703], [10.076, 4.121, 20.686], [4.778, 0.118, 18.731], [10.079, 1.666, 18.45], [0.54, 0.77, 14.568], [1.327, -0.014, 20.979], [6.576, 7.894, 22.076], [3.072, 2.648, 22.078], [6.576, 9.368, 20.687], [3.175, 2.516, 16.523], [8.372, 9.293, 17.178], [6.576, 1.396, 20.494], [1.266, 2.774, 18.118], [3.734, 7.508, 16.142], [4.824, 1.351, 22.451], [1.326, 1.356, 22.452], [1.215, 0.315, 18.863], [6.531, 1.402, 18.313], [10.076, 2.65, 22.079], [3.077, 9.371, 20.693], [10.282, 6.638, 18.394], [6.573, 2.647, 22.078], [6.546, 5.059, 16.983], [1.326, 6.604, 22.452], [10.079, 7.899, 22.08], [4.728, 9.342, 16.852], [3.076, 1.398, 20.493], [6.621, -0.211, 17.038], [4.826, -0.016, 20.978], [4.824, 5.233, 20.972], [10.34, 6.575, 15.243], [6.579, 6.645, 20.489], [4.832, 5.357, 18.822], [8.322, 1.352, 22.45], [3.475, 6.274, 14.583], [8.319, 2.679, 17.981], [3.007, 1.276, 18.239], [8.327, 6.602, 22.445], [1.325, 5.238, 20.976], [6.712, 6.571, 18.401], [1.322, 3.798, 22.505], [4.692, 2.612, 18.629], [9.841, 0.351, 16.799], [4.596, 4.513, 15.021], [4.824, 3.793, 22.5], [1.51, 3.814, 16.183], [1.515, 7.831, 18.264], [10.082, 1.401, 20.495], [3.077, 7.897, 22.078], [6.273, 2.58, 16.63], [1.849, 3.12, 14.273], [10.028, 7.988, 16.592], [8.372, 0.226, 18.85], [8.324, 3.794, 22.501], [8.431, 5.497, 18.864], [10.078, 9.371, 20.692], [1.39, 5.459, 18.992], [10.095, 2.842, 16.026], [6.575, 4.118, 20.686], [3.154, 6.753, 18.255], [2.782, 6.005, 10.661], [4.827, 6.6, 22.445], [3.075, 6.648, 20.492], [10.086, 6.65, 20.492], [2.974, -0.231, 16.925], [8.325, 5.233, 20.974], [8.268, 7.971, 18.566], [3.073, 4.121, 20.69], [8.326, -0.017, 20.979], [4.828, 9.041, 22.503], [8.324, 9.043, 22.504], [1.328, 9.047, 22.508], [4.759, 3.932, 17.132], [2.979, 5.049, 17.064], [1.568, 3.264, 12.52], [10.646, 5.367, 16.832], [9.069, 8.566, 12.302], [0.67, 1.797, 11.975], [4.865, -0.373, 15.003], [7.172, 7.858, 16.04], [1.3, 9.47, 17.432], [8.927, 7.46, 13.963], [0.479, 0.202, 12.735], [2.83, 1.207, 14.854], [8.556, 5.619, 15.525], [2.467, 4.005, 18.867], [5.033, 7.85, 18.269], [7.22, 3.69, 14.601], [7.761, 3.766, 16.362], [6.598, 0.458, 13.09], [5.847, 4.42, 13.675]]}, "run_times": ["melt and quench of 2 cells with the learned potential PET-MAD, 64 runs (162 atoms): 2,114 to 5,623 s each on 4 vCPUs (AMD EPYC, Intel Xeon).", "r²SCAN relaxation, 128 runs (162 atoms): 72 to 1,006 s each on 16 vCPUs (AMD EPYC, Intel Xeon).", "HSE06 single point, 4 runs (162 atoms): 407 to 1,090 s each on 16 vCPUs (AMD EPYC, Intel Xeon)."]}